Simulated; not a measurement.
{"material": "amorphous Be₀.₇Y₀.₃O₁.₁₅ on GaN", "family": "amorphous insulators on GaN and silicon carbide", "design": {"channel": "GaN", "host": "Be", "guest": "Y", "share": 0.3, "nitrogen": 0}, "what": "one periodic stack of amorphous Be₀.₇Y₀.₃O₁.₁₅ and GaN(0001), with two interfaces", "formula": "Be42Ga120Y18H18N120O78", "method": "Quenched from the melt with the learned potential PET-MAD, and partly relaxed in r²SCAN with the channel's inner planes held. The barriers use this stack's line-up, HSE06 edges for the channel, and dielectric-dependent PBE0 edges for the vibrating glass. The channel is two mirrored halves, whose backs are capped with hydrogen and face each other across a gap.", "check_against_measurements": {"summary": "Barriers for holes were compared with 18 photoemission values from three groups, mostly of simple oxides on GaN. A change of insulator within one group's values was 0.63 eV off, against 1.03 eV for predicting no change, but among the metal oxides alone it was hardly better than predicting no change. Barriers for electrons failed the same check (1.6 eV off, no better than no change), and oxynitrides, the interface's own dipole and the other properties are unchecked.", "properties": {"barrier for holes": {"bar": "missed, with an error in a change of 0.63 eV, where 0.5 was allowed and predicting no change gives 1.03", "least_change_taken_as_resolved": "0.65 eV"}}, "failed": {"barrier for electrons": "an error in a change of 1.63 eV, against a bar of 0.50 and 1.60 for predicting no change"}}, "known_limit": "Against 12 measured cases on GaN and SiC, ten of this method's conduction edges were within about 0.8 eV, as often high as low. MgO's was about 3 eV too low, and that of an oxide of Al and Ti 1.5 eV too high. So a change in the barrier for electrons between insulators was no better than predicting none.", "caveats": ["By our own rule, a cell is partly crystallised if its cations' strongest Bragg peak is over half a perfect crystal's. Glassy ones have 0.15 to 0.4 of it, and some lie between.", "The hybrid's gaps of these glasses can miss those of real films by about 2 eV either way. Silica's is 9.9 eV against a measured 8.9 (Afanas'ev and Stesmans, 2000), and MgO's barriers on GaN are 2.3 eV for holes and 0.1 for electrons, against a measured 1.2 and 2.8 (Supardan and colleagues, 2019)."], "quench_ps": 13.8, "partly_crystallised": false, "strongest_bragg_peak_of_the_cations": 0.152, "barriers_ev": {"electrons": 2.247, "holes": 1.538}, "r2scan_gap_at_one_k_point_ev": 2.429, "largest_force_left_ev_angstrom": 0.14, "structure_from_learned_potential": {"lattice_angstrom": [[9.567, 5.524, 0.0], [-9.567, 5.524, 0.0], [0.0, 0.0, 44.518]], "sites_fractional": [["Ga", 0.0002, 0.5015, 0.6319], ["Ga", 0.1643, 0.8327, 0.6319], ["Ga", 0.0015, 0.0009, 0.6294], ["Ga", 0.1717, 0.3333, 0.627], ["Ga", 0.3267, 0.6624, 0.6293], ["Ga", 0.3304, 0.165, 0.6306], ["Ga", 0.4982, 0.497, 0.6256], ["Ga", 0.6621, 0.8227, 0.6304], ["Ga", 0.4995, 0.9983, 0.6298], ["Ga", 0.6609, 0.3286, 0.6335], ["Ga", 0.8288, 0.6628, 0.628], ["Ga", 0.8357, 0.1674, 0.6333], ["N", 0.1621, 0.6661, 0.6155], ["N", 0.3314, 0.9981, 0.6165], ["N", 0.1665, 0.1646, 0.6142], ["N", 0.3324, 0.5017, 0.6137], ["N", 0.4981, 0.8297, 0.6165], ["N", 0.4984, 0.3274, 0.6154], ["N", 0.6651, 0.664, 0.6131], ["N", 0.8292, 0.9973, 0.6178], ["N", 0.6693, 0.1666, 0.6174], ["N", 0.8303, 0.4936, 0.6172], ["N", 0.9982, 0.8316, 0.6161], ["N", 0.0008, 0.3334, 0.6173], ["Ga", 0.1657, 0.6667, 0.5721], ["Ga", 0.3326, 0.9994, 0.5724], ["Ga", 0.1671, 0.1661, 0.5711], ["Ga", 0.3332, 0.5008, 0.5706], ["Ga", 0.4999, 0.8328, 0.5722], ["Ga", 0.5002, 0.3315, 0.5718], ["Ga", 0.6669, 0.6672, 0.5705], ["Ga", 0.8325, 0.0, 0.5728], ["Ga", 0.6676, 0.1673, 0.5729], ["Ga", 0.8327, 0.4982, 0.5726], ["Ga", 0.0005, 0.8332, 0.5721], ["Ga", 0.9994, 0.3334, 0.5725], ["N", 0.0, 0.5, 0.5575], ["N", 0.1667, 0.8333, 0.5575], ["N", 0.0, 0.0, 0.5575], ["N", 0.1667, 0.3333, 0.5575], ["N", 0.3333, 0.6667, 0.5575], ["N", 0.3333, 0.1667, 0.5575], ["N", 0.5, 0.5, 0.5575], ["N", 0.6667, 0.8333, 0.5575], ["N", 0.5, 0.0, 0.5575], ["N", 0.6667, 0.3333, 0.5575], ["N", 0.8333, 0.6667, 0.5575], ["N", 0.8333, 0.1667, 0.5575], ["Ga", 0.0, 0.5, 0.5136], ["Ga", 0.1667, 0.8333, 0.5136], ["Ga", 0.0, 0.0, 0.5136], ["Ga", 0.1667, 0.3333, 0.5136], ["Ga", 0.3333, 0.6667, 0.5136], ["Ga", 0.3333, 0.1667, 0.5136], ["Ga", 0.5, 0.5, 0.5136], ["Ga", 0.6667, 0.8333, 0.5136], ["Ga", 0.5, 0.0, 0.5136], ["Ga", 0.6667, 0.3333, 0.5136], ["Ga", 0.8333, 0.6667, 0.5136], ["Ga", 0.8333, 0.1667, 0.5136], ["N", 0.1667, 0.6667, 0.4992], ["N", 0.3333, 1.0, 0.4992], ["N", 0.1667, 0.1667, 0.4992], ["N", 0.3333, 0.5, 0.4992], ["N", 0.5, 0.8333, 0.4992], ["N", 0.5, 0.3333, 0.4992], ["N", 0.6667, 0.6667, 0.4992], ["N", 0.8333, 1.0, 0.4992], ["N", 0.6667, 0.1667, 0.4992], ["N", 0.8333, 0.5, 0.4992], ["N", 0.0, 0.8333, 0.4992], ["N", 1.0, 0.3333, 0.4992], ["Ga", 0.1667, 0.6667, 0.4552], ["Ga", 0.3333, 1.0, 0.4552], ["Ga", 0.1667, 0.1667, 0.4552], ["Ga", 0.3333, 0.5, 0.4552], ["Ga", 0.5, 0.8333, 0.4552], ["Ga", 0.5, 0.3333, 0.4552], ["Ga", 0.6667, 0.6667, 0.4552], ["Ga", 0.8333, 1.0, 0.4552], ["Ga", 0.6667, 0.1667, 0.4552], ["Ga", 0.8333, 0.5, 0.4552], ["Ga", 0.0, 0.8333, 0.4552], ["Ga", 1.0, 0.3333, 0.4552], ["N", 0.0, 0.5, 0.4409], ["N", 0.1667, 0.8333, 0.4409], ["N", 0.0, 0.0, 0.4409], ["N", 0.1667, 0.3333, 0.4409], ["N", 0.3333, 0.6667, 0.4409], ["N", 0.3333, 0.1667, 0.4409], ["N", 0.5, 0.5, 0.4409], ["N", 0.6667, 0.8333, 0.4409], ["N", 0.5, 0.0, 0.4409], ["N", 0.6667, 0.3333, 0.4409], ["N", 0.8333, 0.6667, 0.4409], ["N", 0.8333, 0.1667, 0.4409], ["Ga", 0.0, 0.5, 0.3969], ["Ga", 0.1667, 0.8333, 0.3969], ["Ga", 0.0, 0.0, 0.3969], ["Ga", 0.1667, 0.3333, 0.3969], ["Ga", 0.3333, 0.6667, 0.3969], ["Ga", 0.3333, 0.1667, 0.3969], ["Ga", 0.5, 0.5, 0.3969], ["Ga", 0.6667, 0.8333, 0.3969], ["Ga", 0.5, 0.0, 0.3969], ["Ga", 0.6667, 0.3333, 0.3969], ["Ga", 0.8333, 0.6667, 0.3969], ["Ga", 0.8333, 0.1667, 0.3969], ["N", 0.1667, 0.6667, 0.3825], ["N", 0.3333, 1.0, 0.3825], ["N", 0.1667, 0.1667, 0.3825], ["N", 0.3333, 0.5, 0.3825], ["N", 0.5, 0.8333, 0.3825], ["N", 0.5, 0.3333, 0.3825], ["N", 0.6667, 0.6667, 0.3825], ["N", 0.8333, 1.0, 0.3825], ["N", 0.6667, 0.1667, 0.3825], ["N", 0.8333, 0.5, 0.3825], ["N", 0.0, 0.8333, 0.3825], ["N", 1.0, 0.3333, 0.3825], ["H", 0.3333, 1.0, 0.3596], ["H", 0.1667, 0.1667, 0.3596], ["H", 0.3333, 0.5, 0.3596], ["H", 0.5, 0.8333, 0.3596], ["H", 0.6667, 0.6667, 0.3596], ["H", 0.6667, 0.1667, 0.3596], ["H", 0.8333, 0.5, 0.3596], ["H", 0.0, 0.8333, 0.3596], ["H", 1.0, 0.3333, 0.3596], ["Ga", 0.9959, 0.4967, 0.001], ["Ga", 0.1667, 0.8325, 0.0013], ["Ga", 0.0069, 0.0039, 0.0041], ["Ga", 0.171, 0.3375, 0.9999], ["Ga", 0.3375, 0.6692, 0.9991], ["Ga", 0.3318, 0.1688, 0.9991], ["Ga", 0.5001, 0.5038, 0.0015], ["Ga", 0.6789, 0.8404, 0.0013], ["Ga", 0.498, 0.0079, 0.9969], ["Ga", 0.6606, 0.3375, 0.9969], ["Ga", 0.8297, 0.6636, 0.0008], ["Ga", 0.8334, 0.1677, 0.0008], ["N", 0.1665, 0.6626, 0.0139], ["N", 0.332, 0.002, 0.0147], ["N", 0.172, 0.1739, 0.0158], ["N", 0.3348, 0.5047, 0.0151], ["N", 0.5048, 0.8407, 0.0116], ["N", 0.4979, 0.3354, 0.0145], ["N", 0.6675, 0.6692, 0.0155], ["N", 0.8382, 0.0064, 0.0164], ["N", 0.665, 0.1712, 0.0125], ["N", 0.8302, 0.4957, 0.0147], ["N", 0.9981, 0.8293, 0.0148], ["N", 0.0024, 0.3345, 0.0141], ["Ga", 0.1669, 0.6657, 0.0581], ["Ga", 0.3338, 0.001, 0.0581], ["Ga", 0.1688, 0.1687, 0.0589], ["Ga", 0.3335, 0.5006, 0.0585], ["Ga", 0.5005, 0.8349, 0.0571], ["Ga", 0.5, 0.3332, 0.058], ["Ga", 0.6668, 0.6668, 0.0588], ["Ga", 0.8336, 0.001, 0.0594], ["Ga", 0.6657, 0.1676, 0.0571], ["Ga", 0.8321, 0.4984, 0.0582], ["Ga", 0.9996, 0.832, 0.0587], ["Ga", 0.0007, 0.3334, 0.0582], ["N", 0.0, 0.5, 0.0727], ["N", 0.1667, 0.8333, 0.0727], ["N", 0.0, 0.0, 0.0727], ["N", 0.1667, 0.3333, 0.0727], ["N", 0.3333, 0.6667, 0.0727], ["N", 0.3333, 0.1667, 0.0727], ["N", 0.5, 0.5, 0.0727], ["N", 0.6667, 0.8333, 0.0727], ["N", 0.5, 0.0, 0.0727], ["N", 0.6667, 0.3333, 0.0727], ["N", 0.8333, 0.6667, 0.0727], ["N", 0.8333, 0.1667, 0.0727], ["Ga", 0.0, 0.5, 0.1167], ["Ga", 0.1667, 0.8333, 0.1167], ["Ga", 0.0, 0.0, 0.1167], ["Ga", 0.1667, 0.3333, 0.1167], ["Ga", 0.3333, 0.6667, 0.1167], ["Ga", 0.3333, 0.1667, 0.1167], ["Ga", 0.5, 0.5, 0.1167], ["Ga", 0.6667, 0.8333, 0.1167], ["Ga", 0.5, 0.0, 0.1167], ["Ga", 0.6667, 0.3333, 0.1167], ["Ga", 0.8333, 0.6667, 0.1167], ["Ga", 0.8333, 0.1667, 0.1167], ["N", 0.1667, 0.6667, 0.1311], ["N", 0.3333, 1.0, 0.1311], ["N", 0.1667, 0.1667, 0.1311], ["N", 0.3333, 0.5, 0.1311], ["N", 0.5, 0.8333, 0.1311], ["N", 0.5, 0.3333, 0.1311], ["N", 0.6667, 0.6667, 0.1311], ["N", 0.8333, 1.0, 0.1311], ["N", 0.6667, 0.1667, 0.1311], ["N", 0.8333, 0.5, 0.1311], ["N", 0.0, 0.8333, 0.1311], ["N", 1.0, 0.3333, 0.1311], ["Ga", 0.1667, 0.6667, 0.175], ["Ga", 0.3333, 1.0, 0.175], ["Ga", 0.1667, 0.1667, 0.175], ["Ga", 0.3333, 0.5, 0.175], ["Ga", 0.5, 0.8333, 0.175], ["Ga", 0.5, 0.3333, 0.175], ["Ga", 0.6667, 0.6667, 0.175], ["Ga", 0.8333, 1.0, 0.175], ["Ga", 0.6667, 0.1667, 0.175], ["Ga", 0.8333, 0.5, 0.175], ["Ga", 0.0, 0.8333, 0.175], ["Ga", 1.0, 0.3333, 0.175], ["N", 0.0, 0.5, 0.1894], ["N", 0.1667, 0.8333, 0.1894], ["N", 0.0, 0.0, 0.1894], ["N", 0.1667, 0.3333, 0.1894], ["N", 0.3333, 0.6667, 0.1894], ["N", 0.3333, 0.1667, 0.1894], ["N", 0.5, 0.5, 0.1894], ["N", 0.6667, 0.8333, 0.1894], ["N", 0.5, 0.0, 0.1894], ["N", 0.6667, 0.3333, 0.1894], ["N", 0.8333, 0.6667, 0.1894], ["N", 0.8333, 0.1667, 0.1894], ["Ga", 0.0, 0.5, 0.2334], ["Ga", 0.1667, 0.8333, 0.2334], ["Ga", 0.0, 0.0, 0.2334], ["Ga", 0.1667, 0.3333, 0.2334], ["Ga", 0.3333, 0.6667, 0.2334], ["Ga", 0.3333, 0.1667, 0.2334], ["Ga", 0.5, 0.5, 0.2334], ["Ga", 0.6667, 0.8333, 0.2334], ["Ga", 0.5, 0.0, 0.2334], ["Ga", 0.6667, 0.3333, 0.2334], ["Ga", 0.8333, 0.6667, 0.2334], ["Ga", 0.8333, 0.1667, 0.2334], ["N", 0.1667, 0.6667, 0.2477], ["N", 0.3333, 1.0, 0.2477], ["N", 0.1667, 0.1667, 0.2477], ["N", 0.3333, 0.5, 0.2477], ["N", 0.5, 0.8333, 0.2477], ["N", 0.5, 0.3333, 0.2477], ["N", 0.6667, 0.6667, 0.2477], ["N", 0.8333, 1.0, 0.2477], ["N", 0.6667, 0.1667, 0.2477], ["N", 0.8333, 0.5, 0.2477], ["N", 0.0, 0.8333, 0.2477], ["N", 1.0, 0.3333, 0.2477], ["H", 0.3333, 1.0, 0.2706], ["H", 0.1667, 0.1667, 0.2706], ["H", 0.3333, 0.5, 0.2706], ["H", 0.5, 0.8333, 0.2706], ["H", 0.6667, 0.6667, 0.2706], ["H", 0.6667, 0.1667, 0.2706], ["H", 0.8333, 0.5, 0.2706], ["H", 0.0, 0.8333, 0.2706], ["H", 1.0, 0.3333, 0.2706], ["O", 0.5631, 0.6657, 0.8183], ["Be", 0.0621, 0.4037, 0.7697], ["O", 0.269, 0.9896, 0.8602], ["Y", 0.3258, 0.5379, 0.8023], ["Y", 0.8817, 0.7098, 0.7651], ["Y", 0.1754, 0.6496, 0.9291], ["O", 0.8274, 0.8882, 0.8775], ["O", 0.3497, 0.6526, 0.9566], ["Be", 0.7216, 0.1894, 0.8448], ["O", 0.9026, 0.2832, 0.7808], ["O", 0.303, 0.3152, 0.8071], ["Be", 0.553, 0.2838, 0.8813], ["O", 0.9644, 0.7299, 0.7172], ["O", 0.4694, 0.0346, 0.9562], ["Y", 0.8611, 0.8509, 0.6976], ["Be", 0.9438, 0.3865, 0.8123], ["Y", 0.6084, 0.924, 0.8174], ["Be", 0.0735, 0.6282, 0.8066], ["O", 0.3618, 0.4551, 0.7168], ["O", 0.3649, 0.0087, 0.8049], ["O", 0.7881, 0.6489, 0.6683], ["O", 0.8397, 0.0324, 0.814], ["O", 0.7474, 0.2003, 0.7294], ["O", 0.4676, 0.1837, 0.9074], ["Y", 0.1698, 0.1833, 0.9302], ["Be", 0.9437, 0.947, 0.9007], ["O", 0.0359, 0.1228, 0.7817], ["Y", 0.4812, 0.8128, 0.6967], ["O", 0.6716, 0.2594, 0.8702], ["Be", 0.0842, 0.6145, 0.7419], ["Y", 0.5205, 0.0234, 0.8909], ["Be", 0.165, 0.1586, 0.6817], ["O", 0.6314, 0.1341, 0.8159], ["O", 0.8749, 0.269, 0.9099], ["Y", 0.9134, 0.4342, 0.8766], ["O", 0.332, 0.171, 0.9574], ["O", 0.4938, 0.4994, 0.7702], ["Be", 0.2433, 0.462, 0.8847], ["O", 0.3665, 0.515, 0.9107], ["O", 0.7114, 0.9721, 0.7129], ["O", 0.1514, 0.7631, 0.8269], ["O", 0.9409, 0.8436, 0.8033], ["O", 0.1852, 0.3764, 0.7623], ["O", 0.3358, 0.5595, 0.8539], ["O", 0.1617, 0.8086, 0.6728], ["O", 0.2988, 0.2278, 0.7557], ["O", 0.3898, 0.7557, 0.7842], ["O", 0.4938, 0.3576, 0.8626], ["O", 0.9125, 0.5126, 0.8223], ["Be", 0.7045, 0.8782, 0.7422], ["Be", 0.7972, 0.6113, 0.8954], ["O", 0.024, 0.022, 0.6704], ["Y", 0.2877, 0.8792, 0.7654], ["Be", 0.1956, 0.1054, 0.7347], ["O", 0.2058, 0.3311, 0.6682], ["O", 0.8691, 0.1974, 0.6754], ["Be", 0.8097, 0.1126, 0.9248], ["O", 0.9288, 0.0611, 0.9189], ["Y", 0.55, 0.5715, 0.866], ["Be", 0.8833, 0.9803, 0.9509], ["Be", 0.6937, 0.9148, 0.8832], ["O", 0.3107, 0.1606, 0.6725], ["O", 0.9674, 0.4794, 0.9568], ["Be", 0.5099, 0.145, 0.8029], ["Y", 0.5666, 0.7283, 0.9304], ["Be", 0.881, 0.5545, 0.9443], ["Be", 0.7993, 0.5497, 0.8283], ["O", 0.65, 0.5844, 0.7154], ["Y", 0.4608, 0.1278, 0.6992], ["O", 0.0639, 0.0546, 0.8376], ["O", 0.1876, 0.8171, 0.9612], ["Be", 0.6684, 0.4085, 0.7786], ["Be", 0.596, 0.5825, 0.7962], ["Y", 0.0183, 0.8403, 0.8466], ["Be", 0.2224, 0.9495, 0.8931], ["O", 0.8006, 0.6127, 0.8598], ["O", 0.5293, 0.2795, 0.7869], ["Be", 0.5057, 0.7986, 0.7623], ["O", 0.2128, 0.9771, 0.7271], ["O", 0.1062, 0.4976, 0.8009], ["Be", 0.1291, 0.8239, 0.708], ["Be", 0.9105, 0.145, 0.789], ["O", 0.5056, 0.5256, 0.9597], ["Be", 0.9683, 0.0002, 0.8062], ["O", 0.5019, 0.9965, 0.6713], ["O", 0.6184, 0.3457, 0.9556], ["O", 0.0888, 0.959, 0.9003], ["O", 0.0177, 0.5171, 0.6747], ["O", 0.897, 0.2873, 0.841], ["Y", 0.281, 0.202, 0.8489], ["Be", 0.6298, 0.615, 0.6807], ["Be", 0.7732, 0.1234, 0.7024], ["O", 0.6465, 0.9439, 0.7673], ["Be", 0.8386, 0.3323, 0.7516], ["O", 0.6638, 0.5887, 0.9116], ["Y", 0.9426, 0.1331, 0.8607], ["O", 0.1299, 0.5155, 0.8914], ["Be", 0.3431, 0.4914, 0.9457], ["O", 0.913, 0.5903, 0.9107], ["O", 0.2997, 0.6542, 0.6707], ["O", 0.8468, 0.1795, 0.9597], ["O", 0.5467, 0.7672, 0.8811], ["O", 0.477, 0.9774, 0.733], ["O", 0.1389, 0.1886, 0.7157], ["Be", 0.6371, 0.5067, 0.9462], ["Be", 0.5124, 0.561, 0.7346], ["Be", 0.3178, 0.9325, 0.9452], ["O", 0.8268, 0.8534, 0.7449], ["O", 0.0732, 0.685, 0.7713], ["O", 0.7968, 0.6076, 0.9612], ["O", 0.4134, 0.8549, 0.8499], ["O", 0.5361, 0.7257, 0.737], ["O", 0.2024, 0.3617, 0.9585], ["Be", 0.9063, 0.3206, 0.9426], ["O", 0.772, 0.4362, 0.7529], ["Be", 0.4805, 0.1991, 0.9432], ["O", 0.7145, 0.5461, 0.7997], ["Be", 0.2567, 0.3284, 0.7361], ["Y", 0.7963, 0.5032, 0.7024], ["Be", 0.4082, 0.7209, 0.8619], ["Be", 0.4159, 0.3254, 0.78], ["Be", 0.6386, 0.0411, 0.7411], ["O", 0.0248, 0.024, 0.9639], ["Y", 0.0603, 0.3593, 0.698], ["O", 0.6437, 0.3163, 0.6755], ["Be", 0.3018, 0.8975, 0.8346], ["Be", 0.1701, 0.6724, 0.683], ["O", 0.6647, 0.9717, 0.9161], ["O", 0.6442, 0.7749, 0.6717], ["O", 0.0082, 0.4507, 0.7383], ["O", 0.1729, 0.2794, 0.8806], ["Be", 0.3581, 0.4268, 0.6834], ["O", 0.1975, 0.716, 0.7196], ["O", 0.2958, 0.881, 0.9111], ["O", 0.7396, 0.8586, 0.9615], ["O", 0.4933, 0.4969, 0.6663], ["Be", 0.1851, 0.2455, 0.7805], ["O", 0.702, 0.0374, 0.8617]]}, "structure_after_r2scan": {"lattice_angstrom": [[9.567, 5.524, 0.0], [-9.567, 5.524, 0.0], [0.0, 0.0, 44.518]], "sites_fractional": [["Ga", 0.0009, 0.5015, 0.6319], ["Ga", 0.1643, 0.8324, 0.6318], ["Ga", 0.0014, 0.0013, 0.6295], ["Ga", 0.1715, 0.3338, 0.6272], ["Ga", 0.327, 0.6626, 0.6294], ["Ga", 0.3301, 0.1653, 0.6305], ["Ga", 0.4981, 0.4972, 0.6257], ["Ga", 0.6621, 0.8228, 0.6305], ["Ga", 0.4992, 0.9982, 0.6298], ["Ga", 0.661, 0.3283, 0.6335], ["Ga", 0.8286, 0.6625, 0.628], ["Ga", 0.8354, 0.1673, 0.6328], ["N", 0.1625, 0.6661, 0.6154], ["N", 0.3313, 0.9984, 0.6165], ["N", 0.1664, 0.1653, 0.6142], ["N", 0.3324, 0.5016, 0.6137], ["N", 0.4983, 0.83, 0.6165], ["N", 0.4987, 0.3279, 0.6155], ["N", 0.6651, 0.664, 0.6131], ["N", 0.8292, 0.9972, 0.6176], ["N", 0.6689, 0.1665, 0.6173], ["N", 0.8307, 0.4935, 0.6173], ["N", 0.9982, 0.8317, 0.6162], ["N", 0.0008, 0.3336, 0.6171], ["Ga", 0.1657, 0.6667, 0.5721], ["Ga", 0.3326, 0.9996, 0.5725], ["Ga", 0.1671, 0.1663, 0.5712], ["Ga", 0.3331, 0.5008, 0.5707], ["Ga", 0.4999, 0.8328, 0.5723], ["Ga", 0.5002, 0.3315, 0.5719], ["Ga", 0.6669, 0.6672, 0.5706], ["Ga", 0.8324, 0.9999, 0.5729], ["Ga", 0.6675, 0.1674, 0.573], ["Ga", 0.8327, 0.4982, 0.5728], ["Ga", 0.0005, 0.8333, 0.5722], ["Ga", 0.9995, 0.3336, 0.5726], ["N", 0.0, 0.5, 0.5575], ["N", 0.1667, 0.8333, 0.5575], ["N", 0.0, 0.0, 0.5575], ["N", 0.1667, 0.3333, 0.5575], ["N", 0.3333, 0.6667, 0.5575], ["N", 0.3333, 0.1667, 0.5575], ["N", 0.5, 0.5, 0.5575], ["N", 0.6667, 0.8333, 0.5575], ["N", 0.5, 0.0, 0.5575], ["N", 0.6667, 0.3333, 0.5575], ["N", 0.8333, 0.6667, 0.5575], ["N", 0.8333, 0.1667, 0.5575], ["Ga", 0.0, 0.5, 0.5136], ["Ga", 0.1667, 0.8333, 0.5136], ["Ga", 0.0, 0.0, 0.5136], ["Ga", 0.1667, 0.3333, 0.5136], ["Ga", 0.3333, 0.6667, 0.5136], ["Ga", 0.3333, 0.1667, 0.5136], ["Ga", 0.5, 0.5, 0.5136], ["Ga", 0.6667, 0.8333, 0.5136], ["Ga", 0.5, 0.0, 0.5136], ["Ga", 0.6667, 0.3333, 0.5136], ["Ga", 0.8333, 0.6667, 0.5136], ["Ga", 0.8333, 0.1667, 0.5136], ["N", 0.1667, 0.6667, 0.4992], ["N", 0.3333, 1.0, 0.4992], ["N", 0.1667, 0.1667, 0.4992], ["N", 0.3333, 0.5, 0.4992], ["N", 0.5, 0.8333, 0.4992], ["N", 0.5, 0.3333, 0.4992], ["N", 0.6667, 0.6667, 0.4992], ["N", 0.8333, 1.0, 0.4992], ["N", 0.6667, 0.1667, 0.4992], ["N", 0.8333, 0.5, 0.4992], ["N", 0.0, 0.8333, 0.4992], ["N", 1.0, 0.3333, 0.4992], ["Ga", 0.1667, 0.6667, 0.4552], ["Ga", 0.3333, 1.0, 0.4552], ["Ga", 0.1667, 0.1667, 0.4552], ["Ga", 0.3333, 0.5, 0.4552], ["Ga", 0.5, 0.8333, 0.4552], ["Ga", 0.5, 0.3333, 0.4552], ["Ga", 0.6667, 0.6667, 0.4552], ["Ga", 0.8333, 1.0, 0.4552], ["Ga", 0.6667, 0.1667, 0.4552], ["Ga", 0.8333, 0.5, 0.4552], ["Ga", 0.0, 0.8333, 0.4552], ["Ga", 1.0, 0.3333, 0.4552], ["N", 0.0, 0.5, 0.4409], ["N", 0.1667, 0.8333, 0.4409], ["N", 0.0, 0.0, 0.4409], ["N", 0.1667, 0.3333, 0.4409], ["N", 0.3333, 0.6667, 0.4409], ["N", 0.3333, 0.1667, 0.4409], ["N", 0.5, 0.5, 0.4409], ["N", 0.6667, 0.8333, 0.4409], ["N", 0.5, 0.0, 0.4409], ["N", 0.6667, 0.3333, 0.4409], ["N", 0.8333, 0.6667, 0.4409], ["N", 0.8333, 0.1667, 0.4409], ["Ga", 0.0, 0.5, 0.3969], ["Ga", 0.1667, 0.8333, 0.3969], ["Ga", 0.0, 0.0, 0.3969], ["Ga", 0.1667, 0.3333, 0.3969], ["Ga", 0.3333, 0.6667, 0.3969], ["Ga", 0.3333, 0.1667, 0.3969], ["Ga", 0.5, 0.5, 0.3969], ["Ga", 0.6667, 0.8333, 0.3969], ["Ga", 0.5, 0.0, 0.3969], ["Ga", 0.6667, 0.3333, 0.3969], ["Ga", 0.8333, 0.6667, 0.3969], ["Ga", 0.8333, 0.1667, 0.3969], ["N", 0.1667, 0.6667, 0.3825], ["N", 0.3333, 1.0, 0.3825], ["N", 0.1667, 0.1667, 0.3825], ["N", 0.3333, 0.5, 0.3825], ["N", 0.5, 0.8333, 0.3825], ["N", 0.5, 0.3333, 0.3825], ["N", 0.6667, 0.6667, 0.3825], ["N", 0.8333, 1.0, 0.3825], ["N", 0.6667, 0.1667, 0.3825], ["N", 0.8333, 0.5, 0.3825], ["N", 0.0, 0.8333, 0.3825], ["N", 1.0, 0.3333, 0.3825], ["H", 0.3333, 1.0, 0.3596], ["H", 0.1667, 0.1667, 0.3596], ["H", 0.3333, 0.5, 0.3596], ["H", 0.5, 0.8333, 0.3596], ["H", 0.6667, 0.6667, 0.3596], ["H", 0.6667, 0.1667, 0.3596], ["H", 0.8333, 0.5, 0.3596], ["H", 0.0, 0.8333, 0.3596], ["H", 1.0, 0.3333, 0.3596], ["Ga", 0.9969, 0.497, 0.0011], ["Ga", 0.1682, 0.8329, 0.0012], ["Ga", 0.0083, 0.0049, 0.0038], ["Ga", 0.1727, 0.3383, 0.9998], ["Ga", 0.3389, 0.6699, 0.9992], ["Ga", 0.3333, 0.1694, 0.9991], ["Ga", 0.5014, 0.5044, 0.0013], ["Ga", 0.6802, 0.8412, 0.0011], ["Ga", 0.4989, 0.0088, 0.9969], ["Ga", 0.6617, 0.338, 0.9967], ["Ga", 0.831, 0.6644, 0.0006], ["Ga", 0.8346, 0.1681, 0.0006], ["N", 0.1676, 0.663, 0.014], ["N", 0.3331, 0.0026, 0.0147], ["N", 0.1734, 0.1746, 0.0157], ["N", 0.3363, 0.5053, 0.0151], ["N", 0.5064, 0.8417, 0.0116], ["N", 0.4993, 0.3362, 0.0144], ["N", 0.669, 0.6701, 0.0153], ["N", 0.8397, 0.0071, 0.0162], ["N", 0.6666, 0.172, 0.0124], ["N", 0.8313, 0.4963, 0.0146], ["N", 0.9997, 0.8303, 0.0145], ["N", 0.0035, 0.3349, 0.014], ["Ga", 0.1669, 0.6657, 0.0581], ["Ga", 0.3339, 0.0011, 0.058], ["Ga", 0.169, 0.1688, 0.0588], ["Ga", 0.3337, 0.5006, 0.0584], ["Ga", 0.5008, 0.8352, 0.0571], ["Ga", 0.5, 0.3333, 0.0579], ["Ga", 0.6669, 0.6669, 0.0587], ["Ga", 0.8338, 0.0012, 0.0592], ["Ga", 0.6659, 0.1677, 0.0571], ["Ga", 0.8322, 0.4985, 0.0582], ["Ga", 0.9997, 0.8321, 0.0585], ["Ga", 0.0009, 0.3335, 0.0581], ["N", 0.0, 0.5, 0.0727], ["N", 0.1667, 0.8333, 0.0727], ["N", 0.0, 0.0, 0.0727], ["N", 0.1667, 0.3333, 0.0727], ["N", 0.3333, 0.6667, 0.0727], ["N", 0.3333, 0.1667, 0.0727], ["N", 0.5, 0.5, 0.0727], ["N", 0.6667, 0.8333, 0.0727], ["N", 0.5, 0.0, 0.0727], ["N", 0.6667, 0.3333, 0.0727], ["N", 0.8333, 0.6667, 0.0727], ["N", 0.8333, 0.1667, 0.0727], ["Ga", 0.0, 0.5, 0.1167], ["Ga", 0.1667, 0.8333, 0.1167], ["Ga", 0.0, 0.0, 0.1167], ["Ga", 0.1667, 0.3333, 0.1167], ["Ga", 0.3333, 0.6667, 0.1167], ["Ga", 0.3333, 0.1667, 0.1167], ["Ga", 0.5, 0.5, 0.1167], ["Ga", 0.6667, 0.8333, 0.1167], ["Ga", 0.5, 0.0, 0.1167], ["Ga", 0.6667, 0.3333, 0.1167], ["Ga", 0.8333, 0.6667, 0.1167], ["Ga", 0.8333, 0.1667, 0.1167], ["N", 0.1667, 0.6667, 0.1311], ["N", 0.3333, 1.0, 0.1311], ["N", 0.1667, 0.1667, 0.1311], ["N", 0.3333, 0.5, 0.1311], ["N", 0.5, 0.8333, 0.1311], ["N", 0.5, 0.3333, 0.1311], ["N", 0.6667, 0.6667, 0.1311], ["N", 0.8333, 1.0, 0.1311], ["N", 0.6667, 0.1667, 0.1311], ["N", 0.8333, 0.5, 0.1311], ["N", 0.0, 0.8333, 0.1311], ["N", 1.0, 0.3333, 0.1311], ["Ga", 0.1667, 0.6667, 0.175], ["Ga", 0.3333, 1.0, 0.175], ["Ga", 0.1667, 0.1667, 0.175], ["Ga", 0.3333, 0.5, 0.175], ["Ga", 0.5, 0.8333, 0.175], ["Ga", 0.5, 0.3333, 0.175], ["Ga", 0.6667, 0.6667, 0.175], ["Ga", 0.8333, 1.0, 0.175], ["Ga", 0.6667, 0.1667, 0.175], ["Ga", 0.8333, 0.5, 0.175], ["Ga", 0.0, 0.8333, 0.175], ["Ga", 1.0, 0.3333, 0.175], ["N", 0.0, 0.5, 0.1894], ["N", 0.1667, 0.8333, 0.1894], ["N", 0.0, 0.0, 0.1894], ["N", 0.1667, 0.3333, 0.1894], ["N", 0.3333, 0.6667, 0.1894], ["N", 0.3333, 0.1667, 0.1894], ["N", 0.5, 0.5, 0.1894], ["N", 0.6667, 0.8333, 0.1894], ["N", 0.5, 0.0, 0.1894], ["N", 0.6667, 0.3333, 0.1894], ["N", 0.8333, 0.6667, 0.1894], ["N", 0.8333, 0.1667, 0.1894], ["Ga", 0.0, 0.5, 0.2334], ["Ga", 0.1667, 0.8333, 0.2334], ["Ga", 0.0, 0.0, 0.2334], ["Ga", 0.1667, 0.3333, 0.2334], ["Ga", 0.3333, 0.6667, 0.2334], ["Ga", 0.3333, 0.1667, 0.2334], ["Ga", 0.5, 0.5, 0.2334], ["Ga", 0.6667, 0.8333, 0.2334], ["Ga", 0.5, 0.0, 0.2334], ["Ga", 0.6667, 0.3333, 0.2334], ["Ga", 0.8333, 0.6667, 0.2334], ["Ga", 0.8333, 0.1667, 0.2334], ["N", 0.1667, 0.6667, 0.2477], ["N", 0.3333, 1.0, 0.2477], ["N", 0.1667, 0.1667, 0.2477], ["N", 0.3333, 0.5, 0.2477], ["N", 0.5, 0.8333, 0.2477], ["N", 0.5, 0.3333, 0.2477], ["N", 0.6667, 0.6667, 0.2477], ["N", 0.8333, 1.0, 0.2477], ["N", 0.6667, 0.1667, 0.2477], ["N", 0.8333, 0.5, 0.2477], ["N", 0.0, 0.8333, 0.2477], ["N", 1.0, 0.3333, 0.2477], ["H", 0.3333, 1.0, 0.2706], ["H", 0.1667, 0.1667, 0.2706], ["H", 0.3333, 0.5, 0.2706], ["H", 0.5, 0.8333, 0.2706], ["H", 0.6667, 0.6667, 0.2706], ["H", 0.6667, 0.1667, 0.2706], ["H", 0.8333, 0.5, 0.2706], ["H", 0.0, 0.8333, 0.2706], ["H", 1.0, 0.3333, 0.2706], ["O", 0.567, 0.6706, 0.8179], ["Be", 0.0648, 0.4064, 0.7699], ["O", 0.2711, 0.9905, 0.8605], ["Y", 0.3276, 0.5404, 0.8024], ["Y", 0.8836, 0.7135, 0.7651], ["Y", 0.1778, 0.6481, 0.929], ["O", 0.8243, 0.8864, 0.8772], ["O", 0.3521, 0.6538, 0.9569], ["Be", 0.7226, 0.1894, 0.8444], ["O", 0.9053, 0.2854, 0.7809], ["O", 0.3034, 0.3175, 0.8073], ["Be", 0.5549, 0.2864, 0.881], ["O", 0.965, 0.7294, 0.7173], ["O", 0.4704, 0.036, 0.9562], ["Y", 0.8611, 0.8493, 0.6975], ["Be", 0.9453, 0.3872, 0.8124], ["Y", 0.6102, 0.9233, 0.8173], ["Be", 0.0739, 0.6289, 0.8066], ["O", 0.3642, 0.4554, 0.717], ["O", 0.3648, 0.0101, 0.8052], ["O", 0.787, 0.6477, 0.6682], ["O", 0.842, 0.034, 0.8141], ["O", 0.7544, 0.2035, 0.7291], ["O", 0.4683, 0.1864, 0.9071], ["Y", 0.1726, 0.1849, 0.9301], ["Be", 0.9399, 0.9419, 0.9006], ["O", 0.0379, 0.1256, 0.7817], ["Y", 0.4811, 0.8141, 0.6969], ["O", 0.6718, 0.2595, 0.8696], ["Be", 0.086, 0.6173, 0.742], ["Y", 0.5209, 0.025, 0.8901], ["Be", 0.1647, 0.1591, 0.6817], ["O", 0.632, 0.1335, 0.8156], ["O", 0.8769, 0.2699, 0.9098], ["Y", 0.9143, 0.4344, 0.8763], ["O", 0.3337, 0.1728, 0.9575], ["O", 0.496, 0.5008, 0.7704], ["Be", 0.2462, 0.4635, 0.8847], ["O", 0.3677, 0.5185, 0.9109], ["O", 0.71, 0.9735, 0.7127], ["O", 0.1496, 0.763, 0.8273], ["O", 0.9451, 0.8481, 0.803], ["O", 0.1872, 0.3788, 0.7623], ["O", 0.3384, 0.5596, 0.8538], ["O", 0.1605, 0.8078, 0.6726], ["O", 0.2999, 0.2297, 0.7561], ["O", 0.3908, 0.7583, 0.784], ["O", 0.4964, 0.3611, 0.8622], ["O", 0.9122, 0.5111, 0.8222], ["Be", 0.7046, 0.8797, 0.742], ["Be", 0.7988, 0.6107, 0.8954], ["O", 0.0235, 0.0229, 0.6704], ["Y", 0.2888, 0.8813, 0.7659], ["Be", 0.1972, 0.1073, 0.735], ["O", 0.204, 0.333, 0.6685], ["O", 0.8687, 0.1972, 0.6748], ["Be", 0.8106, 0.1136, 0.9243], ["O", 0.9298, 0.0602, 0.9181], ["Y", 0.5554, 0.5758, 0.8656], ["Be", 0.8844, 0.9846, 0.9508], ["Be", 0.6931, 0.9155, 0.8831], ["O", 0.3099, 0.1617, 0.6722], ["O", 0.9689, 0.4782, 0.9567], ["Be", 0.5105, 0.1457, 0.8031], ["Y", 0.5675, 0.7297, 0.9303], ["Be", 0.8826, 0.5535, 0.9443], ["Be", 0.8, 0.5495, 0.8283], ["O", 0.6499, 0.585, 0.7153], ["Y", 0.4577, 0.1268, 0.6991], ["O", 0.0659, 0.0571, 0.8378], ["O", 0.1902, 0.8165, 0.9611], ["Be", 0.6702, 0.4103, 0.7791], ["Be", 0.5983, 0.5848, 0.7961], ["Y", 0.0176, 0.8418, 0.8469], ["Be", 0.2197, 0.9435, 0.8928], ["O", 0.8024, 0.6133, 0.8598], ["O", 0.5306, 0.2817, 0.7876], ["Be", 0.5072, 0.8018, 0.7622], ["O", 0.2127, 0.978, 0.7271], ["O", 0.1081, 0.4996, 0.801], ["Be", 0.1302, 0.8242, 0.708], ["Be", 0.9118, 0.1466, 0.789], ["O", 0.5078, 0.5269, 0.9595], ["Be", 0.9714, 0.0038, 0.8064], ["O", 0.5004, 0.9965, 0.6712], ["O", 0.6205, 0.3468, 0.9554], ["O", 0.0805, 0.9446, 0.8992], ["O", 0.0194, 0.5164, 0.6747], ["O", 0.8993, 0.2871, 0.841], ["Y", 0.2836, 0.203, 0.8491], ["Be", 0.6295, 0.6156, 0.6806], ["Be", 0.7728, 0.1241, 0.7018], ["O", 0.6484, 0.9462, 0.7671], ["Be", 0.8415, 0.3343, 0.7517], ["O", 0.6655, 0.5893, 0.9115], ["Y", 0.944, 0.1334, 0.8612], ["O", 0.1317, 0.5162, 0.891], ["Be", 0.3462, 0.493, 0.9458], ["O", 0.9126, 0.5868, 0.9106], ["O", 0.3014, 0.6566, 0.6706], ["O", 0.8497, 0.1784, 0.9594], ["O", 0.546, 0.7683, 0.8813], ["O", 0.479, 0.9816, 0.7332], ["O", 0.1409, 0.1904, 0.7158], ["Be", 0.6393, 0.5086, 0.946], ["Be", 0.5135, 0.5623, 0.7348], ["Be", 0.32, 0.9312, 0.9451], ["O", 0.8272, 0.8551, 0.7444], ["O", 0.0742, 0.6868, 0.7714], ["O", 0.7995, 0.6085, 0.961], ["O", 0.4124, 0.8537, 0.8497], ["O", 0.537, 0.7273, 0.7372], ["O", 0.2057, 0.3618, 0.9584], ["Be", 0.9085, 0.3204, 0.9426], ["O", 0.7718, 0.4354, 0.753], ["Be", 0.4822, 0.2017, 0.9431], ["O", 0.7171, 0.549, 0.7997], ["Be", 0.2584, 0.3302, 0.7364], ["Y", 0.7952, 0.503, 0.7026], ["Be", 0.4077, 0.7204, 0.8619], ["Be", 0.4171, 0.3272, 0.7804], ["Be", 0.6412, 0.0435, 0.7408], ["O", 0.0261, 0.027, 0.9637], ["Y", 0.0564, 0.3561, 0.6987], ["O", 0.6434, 0.3158, 0.6755], ["Be", 0.3014, 0.8964, 0.8349], ["Be", 0.1704, 0.6721, 0.6829], ["O", 0.6658, 0.9745, 0.9156], ["O", 0.6444, 0.7757, 0.6717], ["O", 0.0111, 0.4538, 0.7386], ["O", 0.1761, 0.2796, 0.8812], ["Be", 0.3565, 0.4286, 0.6835], ["O", 0.1989, 0.718, 0.7194], ["O", 0.2977, 0.8806, 0.9111], ["O", 0.7406, 0.8611, 0.9612], ["O", 0.4916, 0.4997, 0.6663], ["Be", 0.1869, 0.2483, 0.7807], ["O", 0.7025, 0.0376, 0.8615]]}, "definitions": "The barrier for holes is the channel's valence edge less the insulator's, and that for electrons is the insulator's conduction edge less the channel's. By our own rule, the glass's valence edge passes over one filled level for every 20 anions, which in oxides usually puts it 0.2 to 0.7 eV under the highest, and with nitrogen can put it further. Its conduction edge passes over up to as many empty levels that are spread over fewer than ten atoms.", "run_times": ["r²SCAN and HSE06 on the channel's crystal (4 atoms): 11 s on 16 vCPUs (Intel Xeon).", "melt, quench and vibrations of the glass with PET-MAD, 6 runs (129 atoms): 2,192 to 3,341 s each on 4 vCPUs (AMD EPYC).", "r²SCAN relaxation of the glass in the DFT code, 6 runs (129 atoms): 73 to 225 s each on 16 vCPUs (AMD EPYC, Intel Xeon).", "levels of the glass in the DFT code, once with HSE06 and twice with dielectric-dependent PBE0, 6 runs (129 atoms): 179 to 435 s each on 16 vCPUs (AMD EPYC, Intel Xeon).", "melt and quench of the insulator on the channel with PET-MAD, 10 runs (306 atoms): 1,515 to 4,765 s each on 16 vCPUs (AMD EPYC).", "r²SCAN relaxation of the stack in the DFT code, 10 runs (396 atoms): 305 to 445 s each on 16 vCPUs (AMD EPYC)."]}